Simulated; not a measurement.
{"series": "A free film of polar orthorhombic (Pca2₁) HfO2 with (001) faces, 6 layers of cations thick, at its crystal's own lattice, with both faces ended alike", "what_changes": "the ending", "about": "These values are gathered from the members' own records, and the series may have further members that aren't given here. A pair of members is compared in the methods that have both. The methods disagree on it if two put it in opposite orders, each by more than any stated margin, and it's otherwise too close to tell if one is within that margin. Signs are counted likewise. A percentage is null where the mean size is within the margin. Agreement between methods doesn't show that they're right.", "quantities": [{"quantity": "the film's gap, in eV", "methods_and_checks": [{"for": ["bare"], "about": "Single points, in VASP unless another code is named, on r²SCAN+rVV10 structures that the learned potential PET-MAD searched, at 0 K with static nuclei. One-shot HSE06 is HSE06's energy and levels on r²SCAN+rVV10's orbitals, without self-consistency. The crystals' ionisation energies in HSE06, one-shot or self-consistent, against 9 from photoemission on oxides and GaN: 7% off on average (our mark is 10%), and 3 are too large in size; the changes between them are 71% off (mark 50%), and 24 of 27 go the right way. This missed our marks. A search with twice the effort, from another seed, found a lower form, by over 0.02 J/m², in 0 of 40 bare films that keep their phase. The largest gain was 0.00 J/m², or 0% of their mean surface energy. The records give the forms so found, but a film with no such start may have missed as much. One-shot gaps are wider than self-consistent ones by 10% in TiO2, 32% in CeO2, and within 5% of them in our other compounds that had both."}, {"for": ["1 × (H2O taken up) on each face", "2 × (H2O taken up) on each face", "3 × (H2O taken up) on each face", "4 × (H2O taken up) on each face", "1 × (HF taken up) on each face", "2 × (HF taken up) on each face", "1 × (HCl taken up) on each face", "2 × (HCl taken up) on each face", "1 × (NH3 taken up) on each face", "2 × (NH3 taken up) on each face", "1 × (O replaced by NH) on each face", "2 × (O replaced by NH) on each face"], "about": "Single points, in VASP unless another code is named, on r²SCAN+rVV10 structures that the learned potential PET-MAD searched, at 0 K with static nuclei. One-shot HSE06 is HSE06's energy and levels on r²SCAN+rVV10's orbitals, without self-consistency. The crystals' ionisation energies in HSE06, one-shot or self-consistent, against 9 from photoemission on oxides and GaN: 7% off on average (our mark is 10%), and 3 are too large in size; the changes between them are 71% off (mark 50%), and 24 of 27 go the right way. This missed our marks. A search with twice the effort, from another seed, found a lower form, by over 0.02 J/m², in 3 of 34 films with an ending or moved ions that keep their phase. The largest gain was 0.09 J/m², or 8% of their mean surface energy. The records give the forms so found, but a film with no such start may have missed as much. With hydrogen on the faces, the levels depend on which of several nearly tied arrangements is lowest. In 33 of our first 94 watered films with several forms, those within 0.1 eV of each other differed by over 0.5 eV in the vacuum's step, and by up to 1.9 eV, or 30% of an ionisation energy. One-shot gaps are wider than self-consistent ones by 10% in TiO2, 32% in CeO2, and within 5% of them in our other compounds that had both."}, {"for": ["1 × (O replaced by 2 F) on each face", "2 × (O replaced by 2 F) on each face", "1 × (O replaced by 2 Cl) on each face", "1 × (3 O replaced by 2 N) on each face", "2 × (O added as a peroxide) on each face"], "about": "Single points, in VASP unless another code is named, on r²SCAN+rVV10 structures that the learned potential PET-MAD searched, at 0 K with static nuclei. One-shot HSE06 is HSE06's energy and levels on r²SCAN+rVV10's orbitals, without self-consistency. The crystals' ionisation energies in HSE06, one-shot or self-consistent, against 9 from photoemission on oxides and GaN: 7% off on average (our mark is 10%), and 3 are too large in size; the changes between them are 71% off (mark 50%), and 24 of 27 go the right way. This missed our marks. A search with twice the effort, from another seed, found a lower form, by over 0.02 J/m², in 3 of 34 films with an ending or moved ions that keep their phase. The largest gain was 0.09 J/m², or 8% of their mean surface energy. The records give the forms so found, but a film with no such start may have missed as much. One-shot gaps are wider than self-consistent ones by 10% in TiO2, 32% in CeO2, and within 5% of them in our other compounds that had both."}], "members": [{"member": "bare", "note": "It has left its phase, as it was cut, and its middle fits the monoclinic (P2₁/c) crystal.", "r²SCAN+rVV10": 4.22, "one-shot HSE06": 5.43, "HSE06": 5.3}, {"member": "1 × (H2O taken up) on each face", "note": "It has left its phase, as it was cut.", "r²SCAN+rVV10": 4.62, "one-shot HSE06": 5.89, "HSE06": 5.78}, {"member": "2 × (H2O taken up) on each face", "note": "It has left its phase, as it was cut, and its middle fits the monoclinic (P2₁/c) crystal. The first empty level of the film lies so near the vacuum's that it may be a state of the vacuum.", "r²SCAN+rVV10": 4.29, "one-shot HSE06": 5.0, "HSE06": 4.93}, {"member": "3 × (H2O taken up) on each face", "note": "It has left its phase, as it was cut, and its middle fits the monoclinic (P2₁/c) crystal. Some of its molecules are on no cation, and its levels depend on how those are turned, so they aren't compared."}, {"member": "4 × (H2O taken up) on each face", "note": "It has left its phase, as it was cut, and its middle fits the monoclinic (P2₁/c) crystal. Some of its molecules are on no cation, and its levels depend on how those are turned, so they aren't compared."}, {"member": "1 × (HF taken up) on each face", "note": "It has left its phase, as it was cut, and its middle fits the monoclinic (P2₁/c) crystal.", "r²SCAN+rVV10": 4.67, "one-shot HSE06": 5.91, "HSE06": 5.79}, {"member": "2 × (HF taken up) on each face", "note": "It has left its phase, as it was cut, and its middle fits the monoclinic (P2₁/c) crystal.", "r²SCAN+rVV10": 4.72, "one-shot HSE06": 5.93, "HSE06": 5.83}, {"member": "1 × (HCl taken up) on each face", "note": "It has left its phase, as it was cut, and its middle fits the monoclinic (P2₁/c) crystal.", "r²SCAN+rVV10": 4.22, "one-shot HSE06": 5.38, "HSE06": 5.24}, {"member": "2 × (HCl taken up) on each face", "note": "It has left its phase, as it was cut, and its middle fits the polar orthorhombic (Pca2₁) crystal.", "r²SCAN+rVV10": 4.25, "one-shot HSE06": 5.37, "HSE06": 5.21}, {"member": "1 × (NH3 taken up) on each face", "note": "It has left its phase, as it was cut, and its middle fits the monoclinic (P2₁/c) crystal.", "r²SCAN+rVV10": 4.41, "one-shot HSE06": 5.34, "HSE06": 5.11}, {"member": "2 × (NH3 taken up) on each face", "note": "It has left its phase, as it was cut, and its middle fits the monoclinic (P2₁/c) crystal. The first empty level of the film lies so near the vacuum's that it may be a state of the vacuum.", "r²SCAN+rVV10": 3.86, "one-shot HSE06": 4.51, "HSE06": 4.41}, {"member": "1 × (O replaced by 2 F) on each face", "note": "It has left its phase, as it was cut, and its middle fits the monoclinic (P2₁/c) crystal.", "r²SCAN+rVV10": 4.54, "one-shot HSE06": 5.77, "HSE06": 5.65}, {"member": "2 × (O replaced by 2 F) on each face", "note": "It has left its phase, as it was cut, and its middle fits the monoclinic (P2₁/c) crystal.", "r²SCAN+rVV10": 4.7, "one-shot HSE06": 5.91, "HSE06": 5.82}, {"member": "1 × (O replaced by 2 Cl) on each face", "note": "It has left its phase, as it was cut, and its middle fits the monoclinic (P2₁/c) crystal.", "r²SCAN+rVV10": 4.03, "one-shot HSE06": 5.15, "HSE06": 5.01}, {"member": "1 × (O replaced by NH) on each face", "note": "It has left its phase, as it was cut, and its middle fits the monoclinic (P2₁/c) crystal.", "r²SCAN+rVV10": 3.36, "one-shot HSE06": 4.34, "HSE06": 4.24}, {"member": "2 × (O replaced by NH) on each face", "note": "It has left its phase, as it was cut, and its middle fits the monoclinic (P2₁/c) crystal.", "r²SCAN+rVV10": 3.6, "one-shot HSE06": 4.45, "HSE06": 4.31}, {"member": "1 × (3 O replaced by 2 N) on each face", "note": "It has left its phase, as it was cut.", "r²SCAN+rVV10": 3.0, "one-shot HSE06": 3.91, "HSE06": 3.83}, {"member": "2 × (O added as a peroxide) on each face", "note": "It has left its phase, as it was cut.", "r²SCAN+rVV10": 3.64, "one-shot HSE06": 5.0, "HSE06": 4.84}], "agreement": {"margin": 0.05, "all methods": {"on_each_member's_sign": {"agree": 16, "disagree": 0}, "on_each_pair's_order": {"agree": 101, "disagree": 7, "too_close_to_tell": 12}}, "one-shot HSE06 against r²SCAN+rVV10": {"on_each_member's_sign": {"agree": 16, "disagree": 0}, "on_each_pair's_order": {"agree": 101, "disagree": 5, "too_close_to_tell": 14}, "mean_difference": 1.07, "mean_absolute_difference_as_percent_of_the_mean_size": 25.9, "mean_absolute_difference_in_changes_between_members_as_percent_of_their_mean_size": 40.3}, "HSE06 against r²SCAN+rVV10": {"on_each_member's_sign": {"agree": 16, "disagree": 0}, "on_each_pair's_order": {"agree": 102, "disagree": 7, "too_close_to_tell": 11}, "mean_difference": 0.948, "mean_absolute_difference_as_percent_of_the_mean_size": 22.9, "mean_absolute_difference_in_changes_between_members_as_percent_of_their_mean_size": 40.1}}}, {"quantity": "the vacuum's level beside the polarisation's negative face, over that beside its positive one, in eV", "methods_and_checks": [{"for": ["bare"], "about": "Single points, in VASP unless another code is named, on r²SCAN+rVV10 structures that the learned potential PET-MAD searched, at 0 K with static nuclei. One-shot HSE06 is HSE06's energy and levels on r²SCAN+rVV10's orbitals, without self-consistency. It hasn't been checked against measurements. A search with twice the effort, from another seed, found a lower form, by over 0.02 J/m², in 0 of 40 bare films that keep their phase. The largest gain was 0.00 J/m², or 0% of their mean surface energy. The records give the forms so found, but a film with no such start may have missed as much."}, {"for": ["1 × (H2O taken up) on each face", "2 × (H2O taken up) on each face", "1 × (HF taken up) on each face", "2 × (HF taken up) on each face", "1 × (HCl taken up) on each face", "2 × (HCl taken up) on each face", "1 × (NH3 taken up) on each face", "2 × (NH3 taken up) on each face", "1 × (O replaced by NH) on each face", "2 × (O replaced by NH) on each face"], "about": "Single points, in VASP unless another code is named, on r²SCAN+rVV10 structures that the learned potential PET-MAD searched, at 0 K with static nuclei. One-shot HSE06 is HSE06's energy and levels on r²SCAN+rVV10's orbitals, without self-consistency. It hasn't been checked against measurements. A search with twice the effort, from another seed, found a lower form, by over 0.02 J/m², in 3 of 34 films with an ending or moved ions that keep their phase. The largest gain was 0.09 J/m², or 8% of their mean surface energy. The records give the forms so found, but a film with no such start may have missed as much. With hydrogen on the faces, the levels depend on which of several nearly tied arrangements is lowest. In 33 of our first 94 watered films with several forms, those within 0.1 eV of each other differed by over 0.5 eV in the vacuum's step, and by up to 1.9 eV, or 30% of an ionisation energy."}, {"for": ["1 × (O replaced by 2 F) on each face", "2 × (O replaced by 2 F) on each face", "1 × (O replaced by 2 Cl) on each face", "1 × (3 O replaced by 2 N) on each face", "2 × (O added as a peroxide) on each face"], "about": "Single points, in VASP unless another code is named, on r²SCAN+rVV10 structures that the learned potential PET-MAD searched, at 0 K with static nuclei. One-shot HSE06 is HSE06's energy and levels on r²SCAN+rVV10's orbitals, without self-consistency. It hasn't been checked against measurements. A search with twice the effort, from another seed, found a lower form, by over 0.02 J/m², in 3 of 34 films with an ending or moved ions that keep their phase. The largest gain was 0.09 J/m², or 8% of their mean surface energy. The records give the forms so found, but a film with no such start may have missed as much."}], "members": [{"member": "bare", "note": "It has left its phase, as it was cut, and its middle fits the monoclinic (P2₁/c) crystal.", "r²SCAN+rVV10": 0.0, "r²SCAN": 0.0, "PBEsol": 0.0, "LDA": 0.0}, {"member": "1 × (H2O taken up) on each face", "note": "It has left its phase, as it was cut.", "r²SCAN+rVV10": 0.47, "r²SCAN": 0.47, "PBEsol": 0.45, "LDA": 0.46}, {"member": "2 × (H2O taken up) on each face", "note": "It has left its phase, as it was cut, and its middle fits the monoclinic (P2₁/c) crystal. The first empty level of the film lies so near the vacuum's that it may be a state of the vacuum.", "r²SCAN+rVV10": 0.45, "r²SCAN": 0.45, "PBEsol": 0.45, "LDA": 0.45}, {"member": "1 × (HF taken up) on each face", "note": "It has left its phase, as it was cut, and its middle fits the monoclinic (P2₁/c) crystal.", "r²SCAN+rVV10": 0.25, "r²SCAN": 0.25, "PBEsol": 0.23, "LDA": 0.23}, {"member": "2 × (HF taken up) on each face", "note": "It has left its phase, as it was cut, and its middle fits the monoclinic (P2₁/c) crystal.", "r²SCAN+rVV10": 0.0, "r²SCAN": 0.0, "PBEsol": 0.0, "LDA": 0.0}, {"member": "1 × (HCl taken up) on each face", "note": "It has left its phase, as it was cut, and its middle fits the monoclinic (P2₁/c) crystal.", "r²SCAN+rVV10": -0.57, "r²SCAN": -0.57, "PBEsol": -0.55, "LDA": -0.57}, {"member": "2 × (HCl taken up) on each face", "note": "It has left its phase, as it was cut, and its middle fits the polar orthorhombic (Pca2₁) crystal.", "r²SCAN+rVV10": 0.0, "r²SCAN": 0.0, "PBEsol": 0.0, "LDA": 0.0}, {"member": "1 × (NH3 taken up) on each face", "note": "It has left its phase, as it was cut, and its middle fits the monoclinic (P2₁/c) crystal.", "r²SCAN+rVV10": 0.97, "r²SCAN": 0.98, "PBEsol": 0.93, "LDA": 0.92}, {"member": "2 × (NH3 taken up) on each face", "note": "It has left its phase, as it was cut, and its middle fits the monoclinic (P2₁/c) crystal. The first empty level of the film lies so near the vacuum's that it may be a state of the vacuum.", "r²SCAN+rVV10": -0.01, "r²SCAN": -0.01, "PBEsol": -0.01, "LDA": -0.01}, {"member": "1 × (O replaced by 2 F) on each face", "note": "It has left its phase, as it was cut, and its middle fits the monoclinic (P2₁/c) crystal.", "r²SCAN+rVV10": 0.49, "r²SCAN": 0.49, "PBEsol": 0.46, "LDA": 0.45}, {"member": "2 × (O replaced by 2 F) on each face", "note": "It has left its phase, as it was cut, and its middle fits the monoclinic (P2₁/c) crystal.", "r²SCAN+rVV10": 0.0, "r²SCAN": 0.0, "PBEsol": 0.0, "LDA": 0.0}, {"member": "1 × (O replaced by 2 Cl) on each face", "note": "It has left its phase, as it was cut, and its middle fits the monoclinic (P2₁/c) crystal.", "r²SCAN+rVV10": 0.11, "r²SCAN": 0.11, "PBEsol": 0.09, "LDA": 0.08}, {"member": "1 × (O replaced by NH) on each face", "note": "It has left its phase, as it was cut, and its middle fits the monoclinic (P2₁/c) crystal.", "r²SCAN+rVV10": 0.0, "r²SCAN": 0.0, "PBEsol": 0.0, "LDA": 0.0}, {"member": "2 × (O replaced by NH) on each face", "note": "It has left its phase, as it was cut, and its middle fits the monoclinic (P2₁/c) crystal.", "r²SCAN+rVV10": 0.0, "r²SCAN": 0.0, "PBEsol": 0.0, "LDA": 0.0}, {"member": "1 × (3 O replaced by 2 N) on each face", "note": "It has left its phase, as it was cut.", "r²SCAN+rVV10": -1.38, "r²SCAN": -1.39, "PBEsol": -1.31, "LDA": -1.3}, {"member": "2 × (O added as a peroxide) on each face", "note": "It has left its phase, as it was cut.", "r²SCAN+rVV10": 0.0, "r²SCAN": 0.0, "PBEsol": 0.0, "LDA": 0.0}], "agreement": {"margin": 0.05, "all methods": {"on_each_member's_sign": {"agree": 8, "disagree": 0, "too_close_to_tell": 8}, "on_each_pair's_order": {"agree": 89, "disagree": 0, "too_close_to_tell": 31}}, "r²SCAN against r²SCAN+rVV10": {"on_each_member's_sign": {"agree": 8, "disagree": 0, "too_close_to_tell": 8}, "on_each_pair's_order": {"agree": 89, "disagree": 0, "too_close_to_tell": 31}, "mean_difference": 0.0, "mean_absolute_difference_as_percent_of_the_mean_size": 0.4, "mean_absolute_difference_in_changes_between_members_as_percent_of_their_mean_size": 0.5}, "PBEsol against r²SCAN+rVV10": {"on_each_member's_sign": {"agree": 8, "disagree": 0, "too_close_to_tell": 8}, "on_each_pair's_order": {"agree": 89, "disagree": 0, "too_close_to_tell": 31}, "mean_difference": -0.0025, "mean_absolute_difference_as_percent_of_the_mean_size": 4.7, "mean_absolute_difference_in_changes_between_members_as_percent_of_their_mean_size": 4.7}, "LDA against r²SCAN+rVV10": {"on_each_member's_sign": {"agree": 8, "disagree": 0, "too_close_to_tell": 8}, "on_each_pair's_order": {"agree": 89, "disagree": 0, "too_close_to_tell": 31}, "mean_difference": -0.00438, "mean_absolute_difference_as_percent_of_the_mean_size": 4.9, "mean_absolute_difference_in_changes_between_members_as_percent_of_their_mean_size": 5.0}}}, {"quantity": "the film's energy over the compound's usual crystal, against free H2O at 0 K, in meV per cation", "methods_and_checks": ["Single points, in VASP unless another code is named, on r²SCAN+rVV10 structures that the learned potential PET-MAD searched, at 0 K with static nuclei. One-shot HSE06 is HSE06's energy and levels on r²SCAN+rVV10's orbitals, without self-consistency. r²SCAN+rVV10's adsorption energies of water, with no vibrations, against 10 heats measured on oxides' powders: 39% off on average (our mark is 25%), and 10 are too large in size; the changes between them are 59% off (mark 50%), and 26 of 33 go the right way. This missed our marks. r²SCAN+rVV10's adsorption energies of water and ammonia, with no vibrations, against 6 from thermal desorption off single faces of TiO2 and MgO: 24% off on average (our mark is 25%), and 5 are too large in size; the changes between them are 40% off (mark 50%), and 6 of 6 go the right way. This met our marks. r²SCAN+rVV10's surface energies with water, against 7 measured on powders: 62% off on average (our mark is 25%), and 0 are too large in size; the changes between them are 92% off (mark 50%), and 13 of 17 go the right way. This missed our marks. A search with twice the effort, from another seed, found a lower form, by over 0.02 J/m², in 3 of 34 films with an ending or moved ions that keep their phase. The largest gain was 0.09 J/m², or 8% of their mean surface energy. The records give the forms so found, but a film with no such start may have missed as much."], "members": [{"member": "1 × (H2O taken up) on each face", "note": "It has left its phase, as it was cut.", "r²SCAN+rVV10": 232.6, "r²SCAN": 191.7, "PBEsol": 173.4, "LDA": 161.3, "one-shot HSE06": 185.1, "HSE06": 183.6}, {"member": "2 × (H2O taken up) on each face", "note": "It has left its phase, as it was cut, and its middle fits the monoclinic (P2₁/c) crystal. The first empty level of the film lies so near the vacuum's that it may be a state of the vacuum.", "r²SCAN+rVV10": 12.9, "r²SCAN": 7.2, "PBEsol": -3.7, "LDA": -116.2, "one-shot HSE06": 33.6, "HSE06": 31.6}, {"member": "3 × (H2O taken up) on each face", "note": "It has left its phase, as it was cut, and its middle fits the monoclinic (P2₁/c) crystal. Some of its molecules are on no cation, and its levels depend on how those are turned, so they aren't compared.", "r²SCAN+rVV10": -96.6, "r²SCAN": -85.4, "PBEsol": -105.8, "LDA": -260.8, "one-shot HSE06": -40.8, "HSE06": -43.6}, {"member": "4 × (H2O taken up) on each face", "note": "It has left its phase, as it was cut, and its middle fits the monoclinic (P2₁/c) crystal. Some of its molecules are on no cation, and its levels depend on how those are turned, so they aren't compared.", "r²SCAN+rVV10": -243.5, "r²SCAN": -212.0, "PBEsol": -245.1, "LDA": -456.6, "one-shot HSE06": -145.4, "HSE06": -149.7}], "agreement": {"margin": 3.0, "all methods": {"on_each_member's_sign": {"agree": 3, "disagree": 1}, "on_each_pair's_order": {"agree": 6, "disagree": 0}}, "r²SCAN against r²SCAN+rVV10": {"on_each_member's_sign": {"agree": 4, "disagree": 0}, "on_each_pair's_order": {"agree": 6, "disagree": 0}, "mean_difference": -0.975, "mean_absolute_difference_as_percent_of_the_mean_size": 15.2, "mean_absolute_difference_in_changes_between_members_as_percent_of_their_mean_size": 15.2}, "PBEsol against r²SCAN+rVV10": {"on_each_member's_sign": {"agree": 3, "disagree": 1}, "on_each_pair's_order": {"agree": 6, "disagree": 0}, "mean_difference": -21.6, "mean_absolute_difference_as_percent_of_the_mean_size": 14.8, "mean_absolute_difference_in_changes_between_members_as_percent_of_their_mean_size": 11.7}, "LDA against r²SCAN+rVV10": {"on_each_member's_sign": {"agree": 3, "disagree": 1}, "on_each_pair's_order": {"agree": 6, "disagree": 0}, "mean_difference": -144.0, "mean_absolute_difference_as_percent_of_the_mean_size": 98.7, "mean_absolute_difference_in_changes_between_members_as_percent_of_their_mean_size": 29.9}, "one-shot HSE06 against r²SCAN+rVV10": {"on_each_member's_sign": {"agree": 4, "disagree": 0}, "on_each_pair's_order": {"agree": 6, "disagree": 0}, "mean_difference": 31.8, "mean_absolute_difference_as_percent_of_the_mean_size": 37.9, "mean_absolute_difference_in_changes_between_members_as_percent_of_their_mean_size": 30.7}, "HSE06 against r²SCAN+rVV10": {"on_each_member's_sign": {"agree": 4, "disagree": 0}, "on_each_pair's_order": {"agree": 6, "disagree": 0}, "mean_difference": 29.1, "mean_absolute_difference_as_percent_of_the_mean_size": 36.6, "mean_absolute_difference_in_changes_between_members_as_percent_of_their_mean_size": 30.1}}}, {"quantity": "the film's energy over the compound's usual crystal, against free HF at 0 K, in meV per cation", "methods_and_checks": ["Single points, in VASP unless another code is named, on r²SCAN+rVV10 structures that the learned potential PET-MAD searched, at 0 K with static nuclei. One-shot HSE06 is HSE06's energy and levels on r²SCAN+rVV10's orbitals, without self-consistency. It hasn't been checked against measurements. A search with twice the effort, from another seed, found a lower form, by over 0.02 J/m², in 3 of 34 films with an ending or moved ions that keep their phase. The largest gain was 0.09 J/m², or 8% of their mean surface energy. The records give the forms so found, but a film with no such start may have missed as much."], "members": [{"member": "1 × (HF taken up) on each face", "note": "It has left its phase, as it was cut, and its middle fits the monoclinic (P2₁/c) crystal.", "r²SCAN+rVV10": 125.0, "r²SCAN": 76.9, "PBEsol": 79.1, "LDA": 77.7, "one-shot HSE06": 74.6, "HSE06": 73.3}, {"member": "2 × (HF taken up) on each face", "note": "It has left its phase, as it was cut, and its middle fits the monoclinic (P2₁/c) crystal.", "r²SCAN+rVV10": -233.2, "r²SCAN": -254.5, "PBEsol": -216.9, "LDA": -306.6, "one-shot HSE06": -223.9, "HSE06": -225.4}], "agreement": {"margin": 3.0, "all methods": {"on_each_member's_sign": {"agree": 2, "disagree": 0}, "on_each_pair's_order": {"agree": 1, "disagree": 0}}, "r²SCAN against r²SCAN+rVV10": {"on_each_member's_sign": {"agree": 2, "disagree": 0}, "on_each_pair's_order": {"agree": 1, "disagree": 0}, "mean_difference": -34.7, "mean_absolute_difference_as_percent_of_the_mean_size": 19.4, "mean_absolute_difference_in_changes_between_members_as_percent_of_their_mean_size": 7.5}, "PBEsol against r²SCAN+rVV10": {"on_each_member's_sign": {"agree": 2, "disagree": 0}, "on_each_pair's_order": {"agree": 1, "disagree": 0}, "mean_difference": -14.8, "mean_absolute_difference_as_percent_of_the_mean_size": 17.4, "mean_absolute_difference_in_changes_between_members_as_percent_of_their_mean_size": 17.4}, "LDA against r²SCAN+rVV10": {"on_each_member's_sign": {"agree": 2, "disagree": 0}, "on_each_pair's_order": {"agree": 1, "disagree": 0}, "mean_difference": -60.4, "mean_absolute_difference_as_percent_of_the_mean_size": 33.7, "mean_absolute_difference_in_changes_between_members_as_percent_of_their_mean_size": 7.3}, "one-shot HSE06 against r²SCAN+rVV10": {"on_each_member's_sign": {"agree": 2, "disagree": 0}, "on_each_pair's_order": {"agree": 1, "disagree": 0}, "mean_difference": -20.6, "mean_absolute_difference_as_percent_of_the_mean_size": 16.7, "mean_absolute_difference_in_changes_between_members_as_percent_of_their_mean_size": 16.7}, "HSE06 against r²SCAN+rVV10": {"on_each_member's_sign": {"agree": 2, "disagree": 0}, "on_each_pair's_order": {"agree": 1, "disagree": 0}, "mean_difference": -22.0, "mean_absolute_difference_as_percent_of_the_mean_size": 16.6, "mean_absolute_difference_in_changes_between_members_as_percent_of_their_mean_size": 16.6}}}, {"quantity": "the film's energy over the compound's usual crystal, against free HCl at 0 K, in meV per cation", "methods_and_checks": ["Single points, in VASP unless another code is named, on r²SCAN+rVV10 structures that the learned potential PET-MAD searched, at 0 K with static nuclei. One-shot HSE06 is HSE06's energy and levels on r²SCAN+rVV10's orbitals, without self-consistency. It hasn't been checked against measurements. A search with twice the effort, from another seed, found a lower form, by over 0.02 J/m², in 3 of 34 films with an ending or moved ions that keep their phase. The largest gain was 0.09 J/m², or 8% of their mean surface energy. The records give the forms so found, but a film with no such start may have missed as much."], "members": [{"member": "1 × (HCl taken up) on each face", "note": "It has left its phase, as it was cut, and its middle fits the monoclinic (P2₁/c) crystal.", "r²SCAN+rVV10": 190.2, "r²SCAN": 159.6, "PBEsol": 141.3, "LDA": 138.0, "one-shot HSE06": 145.8, "HSE06": 145.0}, {"member": "2 × (HCl taken up) on each face", "note": "It has left its phase, as it was cut, and its middle fits the polar orthorhombic (Pca2₁) crystal.", "r²SCAN+rVV10": 7.8, "r²SCAN": 32.9, "PBEsol": 15.4, "LDA": -73.2, "one-shot HSE06": 64.8, "HSE06": 64.0}], "agreement": {"margin": 3.0, "all methods": {"on_each_member's_sign": {"agree": 1, "disagree": 1}, "on_each_pair's_order": {"agree": 1, "disagree": 0}}, "r²SCAN against r²SCAN+rVV10": {"on_each_member's_sign": {"agree": 2, "disagree": 0}, "on_each_pair's_order": {"agree": 1, "disagree": 0}, "mean_difference": -2.75, "mean_absolute_difference_as_percent_of_the_mean_size": 28.1, "mean_absolute_difference_in_changes_between_members_as_percent_of_their_mean_size": 30.5}, "PBEsol against r²SCAN+rVV10": {"on_each_member's_sign": {"agree": 2, "disagree": 0}, "on_each_pair's_order": {"agree": 1, "disagree": 0}, "mean_difference": -20.6, "mean_absolute_difference_as_percent_of_the_mean_size": 28.5, "mean_absolute_difference_in_changes_between_members_as_percent_of_their_mean_size": 31.0}, "LDA against r²SCAN+rVV10": {"on_each_member's_sign": {"agree": 1, "disagree": 1}, "on_each_pair's_order": {"agree": 1, "disagree": 0}, "mean_difference": -66.6, "mean_absolute_difference_as_percent_of_the_mean_size": 67.3, "mean_absolute_difference_in_changes_between_members_as_percent_of_their_mean_size": 15.8}, "one-shot HSE06 against r²SCAN+rVV10": {"on_each_member's_sign": {"agree": 2, "disagree": 0}, "on_each_pair's_order": {"agree": 1, "disagree": 0}, "mean_difference": 6.3, "mean_absolute_difference_as_percent_of_the_mean_size": 51.2, "mean_absolute_difference_in_changes_between_members_as_percent_of_their_mean_size": 55.6}, "HSE06 against r²SCAN+rVV10": {"on_each_member's_sign": {"agree": 2, "disagree": 0}, "on_each_pair's_order": {"agree": 1, "disagree": 0}, "mean_difference": 5.5, "mean_absolute_difference_as_percent_of_the_mean_size": 51.2, "mean_absolute_difference_in_changes_between_members_as_percent_of_their_mean_size": 55.6}}}, {"quantity": "the film's energy over the compound's usual crystal, against free NH3 at 0 K, in meV per cation", "methods_and_checks": ["Single points, in VASP unless another code is named, on r²SCAN+rVV10 structures that the learned potential PET-MAD searched, at 0 K with static nuclei. One-shot HSE06 is HSE06's energy and levels on r²SCAN+rVV10's orbitals, without self-consistency. r²SCAN+rVV10's adsorption energies of water, with no vibrations, against 10 heats measured on oxides' powders: 39% off on average (our mark is 25%), and 10 are too large in size; the changes between them are 59% off (mark 50%), and 26 of 33 go the right way. This missed our marks. r²SCAN+rVV10's adsorption energies of water and ammonia, with no vibrations, against 6 from thermal desorption off single faces of TiO2 and MgO: 24% off on average (our mark is 25%), and 5 are too large in size; the changes between them are 40% off (mark 50%), and 6 of 6 go the right way. This met our marks. r²SCAN+rVV10's surface energies with water, against 7 measured on powders: 62% off on average (our mark is 25%), and 0 are too large in size; the changes between them are 92% off (mark 50%), and 13 of 17 go the right way. This missed our marks. A search with twice the effort, from another seed, found a lower form, by over 0.02 J/m², in 3 of 34 films with an ending or moved ions that keep their phase. The largest gain was 0.09 J/m², or 8% of their mean surface energy. The records give the forms so found, but a film with no such start may have missed as much."], "members": [{"member": "1 × (NH3 taken up) on each face", "note": "It has left its phase, as it was cut, and its middle fits the monoclinic (P2₁/c) crystal.", "r²SCAN+rVV10": 312.8, "r²SCAN": 274.5, "PBEsol": 246.9, "LDA": 244.3, "one-shot HSE06": 260.5, "HSE06": 258.7}, {"member": "2 × (NH3 taken up) on each face", "note": "It has left its phase, as it was cut, and its middle fits the monoclinic (P2₁/c) crystal. The first empty level of the film lies so near the vacuum's that it may be a state of the vacuum.", "r²SCAN+rVV10": 198.9, "r²SCAN": 205.9, "PBEsol": 153.7, "LDA": 47.0, "one-shot HSE06": 231.1, "HSE06": 228.7}], "agreement": {"margin": 3.0, "all methods": {"on_each_member's_sign": {"agree": 2, "disagree": 0}, "on_each_pair's_order": {"agree": 1, "disagree": 0}}, "r²SCAN against r²SCAN+rVV10": {"on_each_member's_sign": {"agree": 2, "disagree": 0}, "on_each_pair's_order": {"agree": 1, "disagree": 0}, "mean_difference": -15.7, "mean_absolute_difference_as_percent_of_the_mean_size": 8.9, "mean_absolute_difference_in_changes_between_members_as_percent_of_their_mean_size": 39.8}, "PBEsol against r²SCAN+rVV10": {"on_each_member's_sign": {"agree": 2, "disagree": 0}, "on_each_pair's_order": {"agree": 1, "disagree": 0}, "mean_difference": -55.6, "mean_absolute_difference_as_percent_of_the_mean_size": 21.7, "mean_absolute_difference_in_changes_between_members_as_percent_of_their_mean_size": 18.2}, "LDA against r²SCAN+rVV10": {"on_each_member's_sign": {"agree": 2, "disagree": 0}, "on_each_pair's_order": {"agree": 1, "disagree": 0}, "mean_difference": -110.0, "mean_absolute_difference_as_percent_of_the_mean_size": 43.1, "mean_absolute_difference_in_changes_between_members_as_percent_of_their_mean_size": 73.2}, "one-shot HSE06 against r²SCAN+rVV10": {"on_each_member's_sign": {"agree": 2, "disagree": 0}, "on_each_pair's_order": {"agree": 1, "disagree": 0}, "mean_difference": -10.1, "mean_absolute_difference_as_percent_of_the_mean_size": 16.5, "mean_absolute_difference_in_changes_between_members_as_percent_of_their_mean_size": 74.2}, "HSE06 against r²SCAN+rVV10": {"on_each_member's_sign": {"agree": 2, "disagree": 0}, "on_each_pair's_order": {"agree": 1, "disagree": 0}, "mean_difference": -12.2, "mean_absolute_difference_as_percent_of_the_mean_size": 16.4, "mean_absolute_difference_in_changes_between_members_as_percent_of_their_mean_size": 73.7}}}, {"quantity": "the film's energy over the compound's usual crystal, against free HF and H2O at 0 K, in meV per cation", "methods_and_checks": ["Single points, in VASP unless another code is named, on r²SCAN+rVV10 structures that the learned potential PET-MAD searched, at 0 K with static nuclei. One-shot HSE06 is HSE06's energy and levels on r²SCAN+rVV10's orbitals, without self-consistency. It hasn't been checked against measurements. A search with twice the effort, from another seed, found a lower form, by over 0.02 J/m², in 3 of 34 films with an ending or moved ions that keep their phase. The largest gain was 0.09 J/m², or 8% of their mean surface energy. The records give the forms so found, but a film with no such start may have missed as much."], "members": [{"member": "1 × (O replaced by 2 F) on each face", "note": "It has left its phase, as it was cut, and its middle fits the monoclinic (P2₁/c) crystal.", "r²SCAN+rVV10": 58.9, "r²SCAN": 6.4, "PBEsol": 24.8, "LDA": 33.9, "one-shot HSE06": 6.6, "HSE06": 6.1}, {"member": "2 × (O replaced by 2 F) on each face", "note": "It has left its phase, as it was cut, and its middle fits the monoclinic (P2₁/c) crystal.", "r²SCAN+rVV10": -345.5, "r²SCAN": -380.4, "PBEsol": -317.0, "LDA": -385.4, "one-shot HSE06": -345.6, "HSE06": -346.9}], "agreement": {"margin": 3.0, "all methods": {"on_each_member's_sign": {"agree": 2, "disagree": 0}, "on_each_pair's_order": {"agree": 1, "disagree": 0}}, "r²SCAN against r²SCAN+rVV10": {"on_each_member's_sign": {"agree": 2, "disagree": 0}, "on_each_pair's_order": {"agree": 1, "disagree": 0}, "mean_difference": -43.7, "mean_absolute_difference_as_percent_of_the_mean_size": 21.6, "mean_absolute_difference_in_changes_between_members_as_percent_of_their_mean_size": 4.4}, "PBEsol against r²SCAN+rVV10": {"on_each_member's_sign": {"agree": 2, "disagree": 0}, "on_each_pair's_order": {"agree": 1, "disagree": 0}, "mean_difference": -2.8, "mean_absolute_difference_as_percent_of_the_mean_size": 15.5, "mean_absolute_difference_in_changes_between_members_as_percent_of_their_mean_size": 15.5}, "LDA against r²SCAN+rVV10": {"on_each_member's_sign": {"agree": 2, "disagree": 0}, "on_each_pair's_order": {"agree": 1, "disagree": 0}, "mean_difference": -32.4, "mean_absolute_difference_as_percent_of_the_mean_size": 16.0, "mean_absolute_difference_in_changes_between_members_as_percent_of_their_mean_size": 3.7}, "one-shot HSE06 against r²SCAN+rVV10": {"on_each_member's_sign": {"agree": 2, "disagree": 0}, "on_each_pair's_order": {"agree": 1, "disagree": 0}, "mean_difference": -26.2, "mean_absolute_difference_as_percent_of_the_mean_size": 13.0, "mean_absolute_difference_in_changes_between_members_as_percent_of_their_mean_size": 12.9}, "HSE06 against r²SCAN+rVV10": {"on_each_member's_sign": {"agree": 2, "disagree": 0}, "on_each_pair's_order": {"agree": 1, "disagree": 0}, "mean_difference": -27.1, "mean_absolute_difference_as_percent_of_the_mean_size": 13.4, "mean_absolute_difference_in_changes_between_members_as_percent_of_their_mean_size": 12.7}}}, {"quantity": "the film's energy over the compound's usual crystal, against free NH3 and H2O at 0 K, in meV per cation", "methods_and_checks": ["Single points, in VASP unless another code is named, on r²SCAN+rVV10 structures that the learned potential PET-MAD searched, at 0 K with static nuclei. One-shot HSE06 is HSE06's energy and levels on r²SCAN+rVV10's orbitals, without self-consistency. It hasn't been checked against measurements. A search with twice the effort, from another seed, found a lower form, by over 0.02 J/m², in 3 of 34 films with an ending or moved ions that keep their phase. The largest gain was 0.09 J/m², or 8% of their mean surface energy. The records give the forms so found, but a film with no such start may have missed as much."], "members": [{"member": "1 × (O replaced by NH) on each face", "note": "It has left its phase, as it was cut, and its middle fits the monoclinic (P2₁/c) crystal.", "r²SCAN+rVV10": 736.5, "r²SCAN": 671.9, "PBEsol": 636.2, "LDA": 706.2, "one-shot HSE06": 619.0, "HSE06": 617.3}, {"member": "2 × (O replaced by NH) on each face", "note": "It has left its phase, as it was cut, and its middle fits the monoclinic (P2₁/c) crystal.", "r²SCAN+rVV10": 909.5, "r²SCAN": 853.7, "PBEsol": 781.7, "LDA": 845.7, "one-shot HSE06": 780.0, "HSE06": 778.0}, {"member": "1 × (3 O replaced by 2 N) on each face", "note": "It has left its phase, as it was cut.", "r²SCAN+rVV10": 1531.5, "r²SCAN": 1451.5, "PBEsol": 1326.3, "LDA": 1454.8, "one-shot HSE06": 1326.8, "HSE06": 1324.1}], "agreement": {"margin": 3.0, "all methods": {"on_each_member's_sign": {"agree": 3, "disagree": 0}, "on_each_pair's_order": {"agree": 3, "disagree": 0}}, "r²SCAN against r²SCAN+rVV10": {"on_each_member's_sign": {"agree": 3, "disagree": 0}, "on_each_pair's_order": {"agree": 3, "disagree": 0}, "mean_difference": -66.8, "mean_absolute_difference_as_percent_of_the_mean_size": 6.3, "mean_absolute_difference_in_changes_between_members_as_percent_of_their_mean_size": 3.0}, "PBEsol against r²SCAN+rVV10": {"on_each_member's_sign": {"agree": 3, "disagree": 0}, "on_each_pair's_order": {"agree": 3, "disagree": 0}, "mean_difference": -144.0, "mean_absolute_difference_as_percent_of_the_mean_size": 13.6, "mean_absolute_difference_in_changes_between_members_as_percent_of_their_mean_size": 13.2}, "LDA against r²SCAN+rVV10": {"on_each_member's_sign": {"agree": 3, "disagree": 0}, "on_each_pair's_order": {"agree": 3, "disagree": 0}, "mean_difference": -56.9, "mean_absolute_difference_as_percent_of_the_mean_size": 5.4, "mean_absolute_difference_in_changes_between_members_as_percent_of_their_mean_size": 5.8}, "one-shot HSE06 against r²SCAN+rVV10": {"on_each_member's_sign": {"agree": 3, "disagree": 0}, "on_each_pair's_order": {"agree": 3, "disagree": 0}, "mean_difference": -151.0, "mean_absolute_difference_as_percent_of_the_mean_size": 14.2, "mean_absolute_difference_in_changes_between_members_as_percent_of_their_mean_size": 11.0}, "HSE06 against r²SCAN+rVV10": {"on_each_member's_sign": {"agree": 3, "disagree": 0}, "on_each_pair's_order": {"agree": 3, "disagree": 0}, "mean_difference": -153.0, "mean_absolute_difference_as_percent_of_the_mean_size": 14.4, "mean_absolute_difference_in_changes_between_members_as_percent_of_their_mean_size": 11.1}}}]}